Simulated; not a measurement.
{"formula": "Zr2AuC", "space_group": "Cmcm", "property": "plasma frequency and Fermi velocity", "method": {"name": "r²SCAN", "program": "The DFT code and BoltzTraP2 26.3.1", "known_error": "In our tests on 28 metals, its plasma frequencies missed the measured ones by 13% in the median and were mostly too high, most of all in the magnets Fe and FeSn, at 1.7 and 2.6 times the measured."}, "notes": ["BoltzTraP2 interpolated the bands from 704 irreducible k-points. The sums over the Fermi surface are at 300 K, without spin–orbit coupling. The plasma frequency is Drude's, unscreened. All electrons are taken to have one mean free path λ, which isn't calculated. Correlations that make electrons heavier are left out."], "structure": {"cell": {"a": 3.277, "b": 17.309, "c": 4.698}, "sites": [["Zr", "4c", 0, 0.1034, 0.25], ["Zr", "4c", 0, 0.2891, 0.25], ["Au", "4c", 0, 0.4555, 0.25], ["C", "4c", 0, 0.6962, 0.25]], "relaxed_in": "r²SCAN", "starting_structure": "a calculated one from the Open Quantum Materials Database"}, "values": {"plasma_frequency_eV": 3.32, "rms_fermi_velocity_1e5_m_per_s": 3.29, "resistivity_times_mean_free_path_1e-16_ohm_m2": 17.0, "lowest_plasma_frequency_eV": 2.89, "highest_plasma_frequency_eV": 3.85, "resistivity_times_mean_free_path_along_best_axis_1e-16_ohm_m2": 14.2, "resistivity_times_mean_free_path_along_worst_axis_1e-16_ohm_m2": 23.9}, "ground_state": {"method": "r²SCAN", "program": "dft", "energy_above_hull_meV_per_atom": 0, "magnetic_order": "none"}, "notes_on_the_results": {"notes": ["The plasma frequency is 3.85 eV along a, 3.14 along c and 2.89 along b, with a root mean square of 3.32. On their own k-mesh, these sums have 0.65 states per eV and atom at the Fermi level.", "The resistivity times λ is 14.2 × 10⁻¹⁶ Ω m² along a, 15.6 along c and 23.9 along b, with a harmonic mean of 17.0."]}, "run_times": {"this_property": ["r²SCAN single point with band energies (8 atoms, 336 k-points, bands at 108 k-points): 18 s on 4 vCPUs (AMD EPYC).", "r²SCAN single point with band energies, 4 runs (8 atoms, 336 k-points): from 8 s (bands at 275 k-points) to 13 s (bands at 704 k-points) on 16 vCPUs (AMD EPYC), summing to 40 s.", "BoltzTraP2, band interpolation and Boltzmann transport, 3 runs (8 atoms, 6 bands): from 4 s (108 irreducible k-points) to 8 s (704 irreducible k-points) on 4 vCPUs (AMD EPYC), summing to 17 s.", "Together these used 13 vCPU-minutes."]}}